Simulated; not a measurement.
{"series": "Ba on C's site in different crystals, at a charge of +2, as a scatterer of heat", "what_changes": "the host, in order of its own conductivity", "about": "These values are gathered from the members' own records, and the series may have further members that aren't given here. A pair of members is compared in the methods that have both. The methods disagree on it if two put it in opposite orders, each by more than any stated margin, and it's otherwise too close to tell if one is within that margin. Signs are counted likewise. A percentage is null where the mean size is within the margin. Agreement between methods doesn't show that they're right.", "quantities": [{"quantity": "the thermal resistivity that 1e20 defects per cm³ add at 300 K, in m K/kW", "methods_and_checks": ["Each value is from VASP's force constants in that method, our T-matrix for one defect, and phono3py's Boltzmann equation, with our own sum over the three lowest branches. HSE06 and PBEsol take part of their force constants from r²SCAN, so the three aren't independent. Scattering by free carriers is left out, and for dopants that give them the measured added resistivity is typically four times r²SCAN's. For other impurities r²SCAN's is typically off by a factor of 1.6, either way. Both missed our pass mark of 1.5. Defects nearly always lower the conductivity, so the tally of signs says little here."], "members": [{"member": "4H-SiC", "note": "It's at 2b (0.3333, 0.6667, 0.4381).", "r²SCAN": 5.73, "HSE06": 5.65, "PBEsol": 6.63}, {"member": "diamond", "r²SCAN": 2.12, "HSE06": 2.03}], "agreement": {"all methods": {"on_each_member's_sign": {"agree": 2, "disagree": 0}, "on_each_pair's_order": {"agree": 1, "disagree": 0}}, "HSE06 against r²SCAN": {"on_each_member's_sign": {"agree": 2, "disagree": 0}, "on_each_pair's_order": {"agree": 1, "disagree": 0}, "mean_difference": -0.085, "mean_absolute_difference_as_percent_of_the_mean_size": 2.2, "mean_absolute_difference_in_changes_between_members_as_percent_of_their_mean_size": 0.3}}}, {"quantity": "the fall in the conductivity, as a mean over directions, at 300 K with 1e20 defects per cm³, in per cent", "methods_and_checks": ["Each value is from VASP's force constants in that method, our T-matrix for one defect, and phono3py's Boltzmann equation, with our own sum over the three lowest branches. HSE06 and PBEsol take part of their force constants from r²SCAN, so the three aren't independent. Scattering by free carriers is left out, and for dopants that give them the measured added resistivity is typically four times r²SCAN's. For other impurities r²SCAN's is typically off by a factor of 1.6, either way. Both missed our pass mark of 1.5. Defects nearly always lower the conductivity, so the tally of signs says little here."], "members": [{"member": "4H-SiC", "note": "It's at 2b (0.3333, 0.6667, 0.4381).", "r²SCAN": 70.3, "HSE06": 71.9, "PBEsol": 73.3}, {"member": "diamond", "r²SCAN": 82.7, "HSE06": 83.6}], "agreement": {"margin": 1.0, "all methods": {"on_each_member's_sign": {"agree": 2, "disagree": 0}, "on_each_pair's_order": {"agree": 1, "disagree": 0}}, "HSE06 against r²SCAN": {"on_each_member's_sign": {"agree": 2, "disagree": 0}, "on_each_pair's_order": {"agree": 1, "disagree": 0}, "mean_difference": 1.25, "mean_absolute_difference_as_percent_of_the_mean_size": 1.6, "mean_absolute_difference_in_changes_between_members_as_percent_of_their_mean_size": 5.6}}}, {"quantity": "the guest's mean stiffness against being moved alone, as a change in per cent from that of the atom that it replaces", "methods_and_checks": ["Each value is from VASP's force constants in that method, our T-matrix for one defect, and phono3py's Boltzmann equation, with our own sum over the three lowest branches. HSE06 and PBEsol take part of their force constants from r²SCAN, so the three aren't independent. Scattering by free carriers is left out, and for dopants that give them the measured added resistivity is typically four times r²SCAN's. For other impurities r²SCAN's is typically off by a factor of 1.6, either way. Both missed our pass mark of 1.5."], "members": [{"member": "4H-SiC", "note": "It's at 2b (0.3333, 0.6667, 0.4381).", "r²SCAN": -61.0, "HSE06": -61.0, "PBEsol": -63.0}, {"member": "diamond", "r²SCAN": -33.0, "HSE06": -37.0}], "agreement": {"margin": 2.0, "all methods": {"on_each_member's_sign": {"agree": 2, "disagree": 0}, "on_each_pair's_order": {"agree": 1, "disagree": 0}}, "HSE06 against r²SCAN": {"on_each_member's_sign": {"agree": 2, "disagree": 0}, "on_each_pair's_order": {"agree": 1, "disagree": 0}, "mean_difference": -2.0, "mean_absolute_difference_as_percent_of_the_mean_size": 4.3, "mean_absolute_difference_in_changes_between_members_as_percent_of_their_mean_size": 14.3}}}]}